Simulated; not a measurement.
{"material": "amorphous Al₇₀La₁₆Sr₁₄ oxide", "family": "amorphous high-κ oxides", "design": {"base": "Al", "second": "Sr", "second_percent": 14, "third": "La", "third_percent": 16, "fourth": null, "fourth_percent": 0, "nitrogen": 0}, "nominal_atomic_percent": {"Al": 28.81, "La": 6.58, "O": 58.85, "Sr": 5.76}, "method": "One cell of this glass, which learned potentials quenched from the melt and DFT then relaxed. One cell's values scatter about the glass's. Springs kept the hot anions from pairing. So fast a quench leaves more disorder than a real glass has, and the composition may really crystallise or unmix. VASP then calculated the cells in r²SCAN+rVV10 at one k-point, without spin. A cell counts as relaxed if no force is over 0.15 eV/Å. A learned potential proposes how the ions follow a strain or a field, and directions in which it slides are pinned. That can leave one cell's modulus a fifth too high. The moduli are Voigt's averages, an upper bound. Neighbours are counted within 1.32 times the cation's usual distance to its three nearest anions, and their means are over the cations. The mean bond length averages each kind of bond's median. The formation energy is from the elements' crystals and molecules, whose runs had their own cutoff and k-meshes, with no correction. ε∞ and the Born charges are plain r²SCAN's. The spectrum is VASP's r²SCAN+U, with a U of 3 eV on La's 4f shell, in Dudarev's form. It is of independent electrons on a 2×2×2 mesh, with the empty bands raised by HSE06's shift from r²SCAN+U's levels. Tauc's line is fitted where α is 30,000 to 200,000 per cm, and no gap is given where it ends well below the cells' lowest transitions. The index is at 633 nm, from ε∞ in a finite field, with that spectrum's dispersion.", "check_against_measurements": {"summary": "Against measurements on dense films and bulk glasses of oxides and oxynitrides, this method's mean error, and its root-mean-square error in a change, were: density 1% low and 5% (45 cases); Young's modulus 18% low and 21% (29 cases); index 1% high and 3% (34 cases); dielectric constant κ 3% low and 37% (76 cases); Tauc gap 13% low and 23% (31 cases, and 1 with no value). Over amorphous materials of all sorts, they were 1% high and 2% for 50 bond lengths, and 1% high and 13% for 53 coordination numbers. No formation energy or thermal conductivity was compared. Those cases had no U on La, so the Tauc gap and the index with it haven't been compared with measurements.", "properties": {"density": {"bar": "met", "least_change_taken_as_resolved": "12%"}, "Young's modulus": {"bar": "missed, with an error in a change of 21% (23% among films), against a bar of 11% and 64% for predicting no change", "least_change_taken_as_resolved": "26%"}, "refractive index": {"bar": "missed, with an error in a change of 4.1% among films, against a bar of 3.5% and 19% for predicting no change", "least_change_taken_as_resolved": "7%"}, "dielectric constant κ": {"bar": "missed, with an error in a change of 37% (45% among films), against a bar of 15% and 90% for predicting no change", "least_change_taken_as_resolved": "57%"}, "Tauc gap": {"bar": "missed, with an error in a change of 23%, against a bar of 9% and 39% for predicting no change", "least_change_taken_as_resolved": "26%"}, "mean bond length": {"bar": "missed, with an error in a change of 2.7% among films, against a bar of 2% and 22% for predicting no change", "least_change_taken_as_resolved": "4%"}, "mean coordination number": {"bar": "missed, with an error in a change of 13% (15% among films), against a bar of 10% and 69% for predicting no change", "least_change_taken_as_resolved": "17%"}}}, "atoms_in_the_cell": {"Al": 30, "La": 6, "O": 60, "Sr": 6}, "density_g_per_cm3": 3.839, "youngs_modulus_gpa": 91.616, "mean_coordination": 4.905, "mean_bond_length_angstrom": 2.077, "formation_energy_ev_per_atom": -3.33, "static_dielectric_constant": 11.436, "refractive_index": 1.732, "tauc_gap_ev": 5.626, "bulk_modulus_gpa": 79.764, "shear_modulus_gpa": 35.006, "electronic_dielectric_constant": 2.943, "hse06_gap_between_levels_at_gamma_ev": 4.846, "failures": [], "structure_from_the_learned_potential": {"cubic_cell_side_angstrom": 11.059, "positions_angstrom": {"Al": [[4.841, 6.825, 2.646], [2.221, 6.904, 6.745], [1.522, 10.561, 4.262], [2.015, 9.994, 7.319], [10.715, 5.494, 7.601], [1.168, 0.944, 1.022], [7.303, 5.331, 8.552], [8.741, 5.313, 5.845], [0.048, 6.503, 1.821], [2.544, 4.886, 3.13], [4.98, 4.508, 8.644], [5.507, 11.024, 9.47], [3.207, 7.797, 4.473], [1.872, 9.159, 2.122], [5.855, 5.832, 10.912], [7.895, 8.183, 5.085], [10.987, 2.851, 9.167], [7.071, 10.686, 0.828], [5.367, 4.062, 2.199], [4.7, 8.841, 0.499], [2.707, 1.164, 9.469], [5.983, 9.545, 3.427], [10.388, 5.532, 10.557], [10.175, 10.082, 5.523], [10.956, 10.963, 9.473], [7.5, 10.696, 6.865], [10.952, 3.381, 2.674], [2.053, 3.678, 7.561], [10.836, 7.464, 4.807], [1.894, 2.525, 4.82]], "La": [[4.504, 1.015, 6.103], [7.695, 1.715, 3.937], [1.295, 8.044, 10.096], [8.234, 5.493, 2.762], [9.684, 9.926, 2.208], [5.145, 8.351, 7.606]], "O": [[10.425, 5.953, 5.898], [2.125, 8.273, 7.85], [6.868, 9.103, 6.174], [6.849, 1.124, 6.207], [6.563, 3.853, 9.147], [7.638, 6.459, 5.107], [7.629, 8.902, 3.491], [5.522, 11.057, 4.11], [3.009, 8.918, 0.84], [1.648, 5.495, 7.564], [1.935, 2.276, 6.529], [6.287, 0.743, 10.804], [0.544, 8.214, 1.514], [0.893, 10.532, 6.04], [8.733, 5.236, 7.607], [2.623, 0.978, 4.329], [8.347, 3.847, 5.018], [3.154, 6.553, 3.151], [1.313, 10.855, 2.368], [1.65, 10.933, 8.819], [2.692, 9.294, 3.704], [10.147, 6.837, 3.317], [4.98, 8.134, 3.789], [6.483, 4.561, 0.921], [8.016, 0.649, 1.871], [9.545, 0.236, 4.353], [7.137, 6.491, 9.878], [3.867, 3.807, 7.538], [10.227, 1.357, 8.862], [10.516, 6.469, 9.078], [0.86, 4.979, 2.587], [0.926, 5.995, 0.166], [0.273, 2.731, 4.25], [8.182, 9.46, 0.366], [6.669, 10.321, 8.369], [4.372, 5.301, 10.082], [9.233, 3.484, 2.316], [3.682, 10.058, 6.725], [10.995, 0.12, 0.147], [9.562, 6.161, 0.888], [5.739, 2.608, 2.989], [5.25, 7.172, 0.957], [5.631, 9.876, 1.635], [0.852, 2.561, 1.478], [3.66, 4.202, 1.928], [5.736, 5.465, 3.224], [10.691, 9.275, 9.29], [1.773, 2.733, 9.193], [2.715, 1.111, 0.159], [4.869, 9.369, 9.915], [5.827, 5.82, 7.644], [11.051, 3.751, 7.676], [1.526, 7.343, 5.202], [4.272, 0.977, 8.737], [2.903, 3.954, 4.547], [0.115, 9.299, 4.076], [9.228, 10.693, 6.921], [9.541, 8.399, 5.668], [10.174, 3.829, 10.329], [3.844, 7.047, 6.014]], "Sr": [[8.523, 8.486, 9.337], [7.988, 2.67, 0.058], [4.143, 0.913, 2.309], [2.328, 4.085, 0.073], [10.098, 1.959, 6.296], [5.146, 4.941, 5.516]]}}, "structure_relaxed_by_dft": {"cubic_cell_side_angstrom": 11.061, "positions_angstrom": {"Al": [[4.834, 6.835, 2.648], [2.222, 6.903, 6.752], [1.516, 10.562, 4.263], [2.021, 9.99, 7.323], [10.716, 5.49, 7.6], [1.175, 0.942, 1.023], [7.307, 5.322, 8.552], [8.746, 5.315, 5.838], [0.047, 6.5, 1.82], [2.539, 4.886, 3.135], [4.982, 4.497, 8.642], [5.5, 11.023, 9.465], [3.205, 7.803, 4.482], [1.88, 9.158, 2.126], [5.857, 5.842, 10.918], [7.9, 8.183, 5.079], [10.988, 2.851, 9.165], [7.066, 10.682, 0.827], [5.366, 4.072, 2.2], [4.698, 8.848, 0.497], [2.702, 1.164, 9.458], [5.976, 9.556, 3.428], [10.383, 5.54, 10.551], [10.183, 10.08, 5.525], [10.953, 10.964, 9.472], [7.504, 10.699, 6.867], [10.956, 3.381, 2.683], [2.055, 3.674, 7.561], [10.841, 7.466, 4.804], [1.885, 2.522, 4.832]], "La": [[4.504, 1.033, 6.112], [7.707, 1.712, 3.929], [1.294, 8.049, 10.114], [8.231, 5.481, 2.757], [9.694, 9.925, 2.199], [5.154, 8.349, 7.604]], "O": [[10.428, 5.962, 5.899], [2.137, 8.272, 7.862], [6.883, 9.099, 6.184], [6.867, 1.131, 6.204], [6.569, 3.836, 9.134], [7.64, 6.459, 5.093], [7.63, 8.93, 3.499], [5.519, 0.01, 4.109], [3.007, 8.92, 0.835], [1.651, 5.488, 7.564], [1.947, 2.262, 6.538], [6.28, 0.737, 10.804], [0.55, 8.208, 1.526], [0.9, 10.511, 6.043], [8.736, 5.229, 7.6], [2.613, 0.977, 4.33], [8.347, 3.851, 5.008], [3.149, 6.555, 3.158], [1.318, 10.852, 2.365], [1.642, 10.936, 8.81], [2.686, 9.294, 3.712], [10.144, 6.831, 3.317], [4.976, 8.144, 3.791], [6.482, 4.561, 0.918], [8.011, 0.645, 1.867], [9.564, 0.247, 4.361], [7.143, 6.483, 9.88], [3.87, 3.8, 7.527], [10.221, 1.357, 8.866], [10.516, 6.471, 9.07], [0.857, 4.982, 2.584], [0.92, 6.003, 0.166], [0.266, 2.744, 4.267], [8.182, 9.455, 0.368], [6.663, 10.326, 8.362], [4.379, 5.299, 10.085], [9.236, 3.479, 2.313], [3.685, 10.064, 6.72], [10.997, 0.124, 0.148], [9.559, 6.165, 0.887], [5.758, 2.633, 3.011], [5.241, 7.179, 0.956], [5.626, 9.881, 1.636], [0.867, 2.554, 1.502], [3.657, 4.193, 1.936], [5.734, 5.478, 3.217], [10.689, 9.273, 9.309], [1.772, 2.731, 9.192], [2.717, 1.107, 0.15], [4.875, 9.359, 9.907], [5.829, 5.826, 7.651], [11.056, 3.747, 7.672], [1.524, 7.36, 5.215], [4.266, 0.972, 8.726], [2.901, 3.95, 4.551], [0.11, 9.296, 4.076], [9.233, 10.686, 6.927], [9.543, 8.398, 5.666], [10.182, 3.835, 10.326], [3.845, 7.042, 6.015]], "Sr": [[8.523, 8.489, 9.328], [8.003, 2.657, 0.053], [4.143, 0.947, 2.319], [2.323, 4.089, 0.074], [10.062, 1.966, 6.305], [5.16, 4.941, 5.516]]}}, "run_times": ["melt and quench on the learned potential PET-MAD-S 1.6 (with VASP's single points, to correct its pressure), 6 runs (97 to 102 atoms): 3,338 to 12,140 s each on 4 vCPUs (AMD EPYC, Intel Xeon).", "r²SCAN+rVV10 relaxation in VASP, 6 runs (97 to 102 atoms): 264 to 1,361 s each on 16 vCPUs (AMD EPYC, Intel Xeon).", "r²SCAN response to a field in VASP, 4 runs (100 to 102 atoms): 1,927 to 2,317 s each on 16 vCPUs (AMD EPYC).", "r²SCAN+rVV10 force constants in VASP, 4 runs (100 to 102 atoms): 526 to 860 s each on 16 vCPUs (AMD EPYC, Intel Xeon).", "r²SCAN+rVV10 elastic constants in VASP, 6 runs (97 to 102 atoms): 1,015 to 2,865 s each on 16 vCPUs (AMD EPYC).", "HSE06 levels in VASP, 4 runs (100 to 102 atoms): 241 to 265 s each on 16 vCPUs (AMD EPYC, Intel Xeon).", "r²SCAN+U levels in VASP, 4 runs (100 to 102 atoms): 180 to 247 s each on 4 vCPUs (AMD EPYC, Intel Xeon).", "r²SCAN+U optical spectrum in VASP, 4 runs (100 to 102 atoms): 640 to 744 s each on 16 vCPUs (AMD EPYC)."]}